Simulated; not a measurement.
{"material": "MgNi2P", "space_group": "Pnma (62)", "method": "Plane-wave PAW DFT in our DFT code, on a perfect, fully ordered crystal, which may really be disordered, or stable only at another pressure or temperature. The main method, r²SCAN, relaxed it at 0 K within its space group, and searched its primitive cell for a lower electronic or magnetic state. Its Fermi surface is in r²SCAN, PBEsol, LAK (the meta-GGA of Lebeda, Aschebrock and Kümmel) and HSE06, all from that structure and any moments, with no further search. Spin–orbit coupling is left out unless it's named. The interpolated bands were cut into sheets at a row of energies, for a thermal mean at 295 K, and Chambers's formula was summed over the electrons' semiclassical orbits on them, without magnetic breakdown. Except in any section on phonons, the scattering isn't calculated. Every state is assumed to have either the same mean free path λ or the same relaxation time, whose size then cancels from the weak-field Hall coefficient. In r²SCAN, PBEsol, LAK and HSE06 the sheets are the program's coarser ones, since the run with the usual ones failed. The Hall tensors for assumed scattering in r²SCAN, PBEsol, LAK and HSE06, at 295 K, and any bands' parts of them, come instead from further runs, in which our own code summed the weak-field limit of Chambers's formula over the sheets' triangles, with no orbits. Those sheets were cut at the usual accuracy.", "definitions": "The Hall tensor R is that of E = (R B) × J, and is negative for electrons. Its mean is a third of its trace. The Hall density is 1/|eR|, from that mean, and counts the carriers only for a single round pocket. ρλ is the resistivity times an equal path, and its mean is that of the mean conductivity. The Hall mobility is the size of the mean R over the mean resistivity, so in an anisotropic metal it mixes directions. It's left out where the anisotropy is extreme, or puts it above the mobility for every choice of axes. The ballistic conductance is per area of the named plane. x lies along a, y in the plane of a and b, and z at right angles to both.", "tests": "Our tests, as shares of a Hall tensor's largest component (or of 0.5e-10 m³/C, if that is more), for assumed scattering: in the main method, finer meshes and sheets moved about 4,000 metals' tensors at 0 K by a median 0.3%, about one in 100 by over 10%, and the worst by 56%. Our own sum over the triangles stands in for the orbits where the usual sheets failed, where ρλ differs over tenfold between directions, or where the tensors at 0 and 295 K lie very far apart. In PBEsol, VASP with BoltzTraP2 repeated 131 cells of up to 8 atoms within a median 2.5% for equal paths and 5% for equal times, though a tenth were over about 20% off, and the worst 73%. The finer settings moved the mean transverse magnetoresistance at 100 T nm by a median 0.3% of itself and up to 20%, where it's over 0.001%. HSE06's k-mesh is twice as coarse as the others', and neither it nor the phonons' meshes were tested.", "lab_check": "Our Hall coefficients missed their lab check, which was fixed beforehand for equal paths. In 15 nonmagnetic compounds at room temperature, two of them silicides and none an aluminide, the main method's differed from the measured ones by a median 59%, with one sign wrong, and 5 of 14 elements' signs were wrong too. For equal times the compounds' differed by 57%, with no sign wrong. With the phonons' own scattering they differed by 39%, with no sign wrong, in the 14 that gave a value. Most of the measurements are of films or were read off figures, and three doubtful ones were left out. Other studies of three of our worst misses, which we looked for only afterwards, differ from those used by up to tenfold and lie nearer to ours, so these figures may overstate our errors up to twofold.", "doubts": ["Some of these results are doubtful; see the notes after them."], "with_the_phonons'_scattering": "Its phonons weren't calculated, so its stability is unchecked too.", "Hall_coefficient_at_295_K_for_assumed_scattering_1e-10_m3_C": {"r²SCAN": {"equal_mean_free_paths": {"field along a": 1.54, "field along b": 1.11, "field along c": -2.73, "mean": -0.028}, "equal_relaxation_times": {"field along a": -2.5, "field along b": -1.52, "field along c": -4.24, "mean": -2.75}}, "PBEsol": {"equal_mean_free_paths": {"field along a": 1.87, "field along b": 1.44, "field along c": -2.61, "mean": 0.234}, "equal_relaxation_times": {"field along a": -2.58, "field along b": -0.809, "field along c": -3.97, "mean": -2.45}}, "LAK": {"equal_mean_free_paths": {"field along a": 1.11, "field along b": 2.37, "field along c": -3.57, "mean": -0.03}, "equal_relaxation_times": {"field along a": -2.37, "field along b": -0.679, "field along c": -4.45, "mean": -2.5}}, "HSE06": {"equal_mean_free_paths": {"field along a": 1.78, "field along b": 1.24, "field along c": 6.54, "mean": 3.19}, "equal_relaxation_times": {"field along a": -3.08, "field along b": -4.35, "field along c": 3.51, "mean": -1.31}}}, "its_mean_for_equal_paths": {"sign": "It's within 0.05e-10 m³/C of zero in at least one method, so its sign is unsure.", "range_across_methods_1e-10_m3_C": 3.22, "as_percent_of_their_mean_size": 370.0, "equal_times_give_the_opposite_sign_in": ["PBEsol", "HSE06"]}, "by_band_in_r²SCAN_for_equal_paths": {"about": "The bands near the Fermi level, upwards in energy, but for those with next to no part. Two that a screw axis sticks together on a face of the zone count as one.", "bands": [{"percent_of_the_conductivity": 0.0, "part_of_the_mean_Hall_coefficient_1e-10_m3_C": 0.014}, {"percent_of_the_conductivity": 47.5, "part_of_the_mean_Hall_coefficient_1e-10_m3_C": 9.8}, {"percent_of_the_conductivity": 52.5, "part_of_the_mean_Hall_coefficient_1e-10_m3_C": -9.84}]}, "magnetoresistance": {"about": "The rise of the resistivity in a field, in % and to no finer than 0.001, for equal paths. It depends only on the field times the path. A mean is over fields and currents along x, y and z. These values have no lab check.", "transverse_mean": {"r²SCAN": {"100 T nm": 4.2, "1000 T nm": 87.0}, "PBEsol": {"100 T nm": 4.1, "1000 T nm": 87.0}, "LAK": {"100 T nm": 4.1, "1000 T nm": 85.0}, "HSE06": {"100 T nm": 4.3, "1000 T nm": 86.0}}, "longitudinal_mean": {"r²SCAN": {"100 T nm": 1.7, "1000 T nm": 26.0}, "PBEsol": {"100 T nm": 1.7, "1000 T nm": 26.0}, "LAK": {"100 T nm": 1.6, "1000 T nm": 25.0}, "HSE06": {"100 T nm": 1.9, "1000 T nm": 29.0}}, "in_r²SCAN_at_100_T_nm": {"field along x": {"current along x": 2.5, "current along y": 3.5, "current along z": 5.9}, "field along y": {"current along x": 3.5, "current along y": 1.5, "current along z": 3.7}, "field along z": {"current along x": 4.2, "current along y": 4.3, "current along z": 1.2}}}, "Fermi_surface": {"r²SCAN": {"rho_lambda_1e-16_ohm_m2": {"along a": 40.0, "along b": 22.0, "along c": 19.4, "mean": 24.6}, "mean_speed_1e5_m_s": 3.24, "ballistic_conductance_1e15_S_m2": {"(001)": 0.336, "(100)": 0.217, "(010)": 0.325, "(110)": 0.272, "(101)": 0.317, "(011)": 0.347, "(111)": 0.322}}, "PBEsol": {"rho_lambda_1e-16_ohm_m2": {"along a": 38.0, "along b": 21.7, "along c": 19.2, "mean": 24.1}, "mean_speed_1e5_m_s": 3.11, "ballistic_conductance_1e15_S_m2": {"(001)": 0.34, "(100)": 0.225, "(010)": 0.332, "(110)": 0.278, "(101)": 0.323, "(011)": 0.352, "(111)": 0.327}}, "LAK": {"rho_lambda_1e-16_ohm_m2": {"along a": 41.8, "along b": 22.8, "along c": 19.1, "mean": 25.0}, "mean_speed_1e5_m_s": 3.2, "ballistic_conductance_1e15_S_m2": {"(001)": 0.337, "(100)": 0.21, "(010)": 0.315, "(110)": 0.264, "(101)": 0.316, "(011)": 0.344, "(111)": 0.318}}, "HSE06": {"rho_lambda_1e-16_ohm_m2": {"along a": 44.3, "along b": 22.0, "along c": 21.2, "mean": 26.0}, "mean_speed_1e5_m_s": 4.61, "ballistic_conductance_1e15_S_m2": {"(001)": 0.308, "(100)": 0.201, "(010)": 0.312, "(110)": 0.263, "(101)": 0.291, "(011)": 0.331, "(111)": 0.303}}}, "at_0_K": {"Hall_coefficient_1e-10_m3_C": {"r²SCAN": {"equal_mean_free_paths": {"field along a": 2.25, "field along b": 4.5, "field along c": 1.83, "mean": 2.86}, "equal_relaxation_times": {"field along a": -2.35, "field along b": -0.584, "field along c": -3.51, "mean": -2.15}}}, "largest_change_of_a_component_with_finer_meshes_and_sheets_in_r²SCAN": {"equal_mean_free_paths": {"1e-10_m3_C": 0.015, "percent_of_the_largest_component": 0.3}, "equal_relaxation_times": {"1e-10_m3_C": 0.01, "percent_of_the_largest_component": 0.3}}}, "copper_calculated_likewise": {"Hall_coefficient_at_295_K_1e-10_m3_C": {"with_the_phonons'_scattering": {"r²SCAN": -0.399, "PBEsol": -0.389, "RPBE": -0.477}, "equal_mean_free_paths": {"r²SCAN": -0.357, "PBEsol": -0.358, "LAK": -0.35, "HSE06": -0.375}, "equal_relaxation_times": {"r²SCAN": -0.452, "PBEsol": -0.453, "LAK": -0.444, "HSE06": -0.472}}, "transverse_magnetoresistance_at_100_T_nm_percent": {"r²SCAN": 0.027, "PBEsol": 0.027, "LAK": 0.027, "HSE06": 0.028}}, "structure_in_r²SCAN": {"conventional_cell": {"lengths_A": [6.4053, 6.2939, 4.9784], "angles_deg": [90.0, 90.0, 90.0]}, "primitive_vectors_A": [[6.4053, 0.0, 0.0], [0.0, 6.2939, 0.0], [0.0, 0.0, 4.9784]], "fractional_sites": [["Mg", 0.0185, 0.25, 0.1266], ["Mg", 0.4815, 0.75, 0.6266], ["Mg", 0.9815, 0.75, 0.8734], ["Mg", 0.5185, 0.25, 0.3734], ["Ni", 0.1742, 0.0535, 0.5996], ["Ni", 0.3258, 0.9465, 0.0996], ["Ni", 0.8258, 0.5535, 0.4004], ["Ni", 0.6742, 0.4465, 0.9004], ["Ni", 0.8258, 0.9465, 0.4004], ["Ni", 0.6742, 0.0535, 0.9004], ["Ni", 0.1742, 0.4465, 0.5996], ["Ni", 0.3258, 0.5535, 0.0996], ["P", 0.3737, 0.25, 0.877], ["P", 0.1263, 0.75, 0.377], ["P", 0.6263, 0.75, 0.123], ["P", 0.8737, 0.25, 0.623]]}, "notes_on_the_results": {"doubts": ["For a field along at least one axis, the Hall coefficient's sign depends on the scattering.", "In r²SCAN its bands' parts of the mean Hall coefficient for equal paths nearly cancel, so unequal scattering could change even its sign.", "In r²SCAN its ρλ differs 2.1-fold between directions, so a polycrystal's Hall coefficient can lie far from this mean."]}, "run_times": ["r²SCAN relaxation of the crystal, with a search for lower electronic states, in our DFT code (16 atoms): 418 s on 32 vCPUs (Intel Xeon).", "r²SCAN Fermi sheets at 295 K, with their orbits in a magnetic field, in our DFT code, in which at least one calculation stopped for want of memory: 228 s on 16 vCPUs (Intel Xeon).", "r²SCAN Fermi sheets at 295 K, with their orbits in a magnetic field, in our DFT code (16 atoms): 239 s on 16 vCPUs (Intel Xeon).", "r²SCAN Fermi sheets at 0 K, with their orbits in a magnetic field, in our DFT code, 2 runs (16 atoms): 76 to 119 s each on 16 vCPUs (AMD EPYC, Intel Xeon).", "PBEsol Fermi sheets at 295 K, with their orbits in a magnetic field, in our DFT code, in which at least one calculation stopped for want of memory: 92 s on 16 vCPUs (AMD EPYC).", "PBEsol Fermi sheets at 295 K, with their orbits in a magnetic field, in our DFT code (16 atoms): 126 s on 16 vCPUs (Intel Xeon).", "LAK Fermi sheets at 295 K, with their orbits in a magnetic field, in our DFT code, in which at least one calculation stopped for want of memory: 115 s on 16 vCPUs (AMD EPYC).", "LAK Fermi sheets at 295 K, with their orbits in a magnetic field, in our DFT code (16 atoms): 106 s on 16 vCPUs (Intel Xeon).", "HSE06 Fermi sheets at 295 K, with their orbits in a magnetic field, in our DFT code, in which at least one calculation stopped for want of memory: 269 s on 16 vCPUs (Intel Xeon).", "HSE06 Fermi sheets at 295 K, with their orbits in a magnetic field, in our DFT code (16 atoms): 262 s on 16 vCPUs (Intel Xeon).", "r²SCAN Fermi sheets at 295 K, for the sum over their triangles, in our DFT code (16 atoms): 500 s on 16 vCPUs (Intel Xeon).", "PBEsol Fermi sheets at 295 K, for the sum over their triangles, in our DFT code (16 atoms): 1,026 s on 16 vCPUs (Intel Xeon).", "LAK Fermi sheets at 295 K, for the sum over their triangles, in our DFT code (16 atoms): 816 s on 16 vCPUs (Intel Xeon).", "HSE06 Fermi sheets at 295 K, for the sum over their triangles, in our DFT code (16 atoms): 2,199 s on 16 vCPUs (AMD EPYC)."]}